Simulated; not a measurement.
{"formula": "Li2SnF6", "space_group": "P4_2/mnm", "property": "lattice thermal conductivity", "of": {"temperature_K": 600}, "method": {"name": "the phonons' Boltzmann equation with three-phonon, four-phonon and isotope scattering, and wave-like tunnelling between branches, on forces from r²SCAN", "program": "The DFT code, phono3py 4.13 and FourPhonon 1.3, with our own scripts for the force constants", "known_error": "In our tests near 300 K, some in PBEsol, crystals that were too anharmonic for this method or had imaginary modes came out at 0.3 to 4 times the measured value."}, "notes": ["The crystal is taken as perfectly ordered, and any mixing of its elements on one kind of site, as in a solid solution, would usually lower the conductivity, and greatly if their masses differ widely.", "An element's sites are numbered in the order in which the structure lists them.", "Wavevectors q are in the reciprocal axes of the conventional cell.", "The values leave out spin–orbit coupling.", "The remaining notes are on the crystal's structure and ground state.", "The gap of a halide in r²SCAN is typically 25 to 35% too narrow, by our tests."], "caution": "Some of these results are doubtful; see the notes after them.", "structure": {"cell": {"a": 4.695, "c": 9.132}, "sites": [["Li", "4e", 0, 0, 0.3387], ["Sn", "2a", 0, 0, 0], ["F", "4f", 0.2982, 0.2982, 0], ["F", "8j", 0.3021, 0.3021, 0.3387]], "relaxed_in": "r²SCAN", "starting_structure": "a calculated one from the Materials Cloud three-dimensional crystals database, as copied in the data set Massive Atomic Diversity"}, "values": {"conductivity_W_per_m_K": null}, "ground_state": {"method": "r²SCAN", "program": "dft", "energy_above_hull_meV_per_atom": 10, "magnetic_order": "none"}, "notes_on_the_results": {"notes": ["The conductivity isn't settled, since at 600 K the calculated widths of its phonons are on average 15.1% of their frequencies, counting none as over 100%, and we trust this perturbation theory only up to 8%. Without four-phonon scattering, whose calculated rates are unsure once they are so high, the mean width would be 8.7%. The fitted force constants give no imaginary phonon.", "The solution itself came to 1.52 W/(m K), as a mean over directions. That and the figures below may be far off, and count as no values. In our tests, crystals that were too anharmonic mostly came out at 0.4 to 0.9 times their measured conductivities, but CuI at 4 times. The force constants were fitted to the forces in 66 randomly displaced supercells, with Born charges found by perturbation theory with r²SCAN.", "By direction, the solution came to 1.65 W/(m K) in the plane of a and b, and 1.27 along c.", "The heat capacity is 3.51 MJ/(m³ K). In displacements as large as classical thermal motion's, the cubic forces are 28% of the harmonic ones. The strongest bonds set that figure, which says little of a loosely held atom. Over all the modes, most of which carry little heat, the phonons' widths are on average 15.1% of their frequencies, and would be 8.7% without four-phonon scattering. Four-phonon collisions make 21% of the scattering of those that carry the heat.", "Half of the heat is carried by phonons below 67 cm⁻¹, and nine tenths below 228, in a spectrum that reaches 631. Half is carried by free paths of over 3.0 nm, in modes that hold 1.5% of the heat capacity. Half is carried by phonons that are faster than 2.3 km/s, and half by those that live longer than 1.4 ps. These medians follow whichever modes still carry the heat, so more scattering can raise them.", "By frequency, in steps of 50 cm⁻¹ from zero, the shares of the heat are 39, 32, 9, 6, 5, 2, 1, 1, 0 and 2%, with 3% above 500. By branch, counted from the lowest at each wavevector, the first 6 carry 29, 15, 16, 4, 4 and 5%, and the other 48 together 27%.", "These are the 8 modes with the largest shares of the heat on this mesh of 405 wavevectors, each with its number of equivalent wavevectors, its frequency, speed and lifetime, and their joint share: branch 3 at q = (1/9, 0, 0), ×4, 35 cm⁻¹, 4.3 km/s, 5.5 ps, 4.3%; branch 1 at q = (1/9, 0, 1/5), ×8, 30 cm⁻¹, 2.7 km/s, 7.1 ps, 3.6%; branch 3 at q = (1/9, 0, 1/5), ×8, 50 cm⁻¹, 4.3 km/s, 2.5 ps, 3.2%; branch 1 at q = (1/9, 1/9, 0), ×4, 24 cm⁻¹, 2.2 km/s, 17 ps, 3.1%; branch 1 at q = (1/9, 0, 0), ×4, 21 cm⁻¹, 2.7 km/s, 9.9 ps, 2.9%; branch 3 at q = (0, 0, 1/5), ×2, 36 cm⁻¹, 4.8 km/s, 5.5 ps, 2.4%; branch 1 at q = (1/9, 1/9, 1/5), ×8, 31 cm⁻¹, 2.4 km/s, 6.5 ps, 2.3%; branch 1 at q = (2/9, 1/9, 1/5), ×16, 48 cm⁻¹, 2.7 km/s, 2.7 ps, 2.0%. The modes nearest Γ also stand for the longer waves that the mesh misses, so their shares, and those of the lowest frequencies, depend on the mesh. The four-phonon rates are sampled at random, so the lifetime and share of a mode that is scattered mostly that way can be far off.", "It would be 18% higher without four-phonon scattering, the same with one isotope of each element, and the same by relaxation times. Tunnelling between modes gives 39% of it, or 0.60 W/(m K), which is left out of the shares of the heat above. Our own correction for the longest sound waves, which phono3py's mesh samples poorly, gives 7% of the conductivity. In grains of 100 nm, whose walls scatter every phonon, it is 1.45 W/(m K), or 95% as much. That includes 0.60 W/(m K) of tunnelling, which was calculated again with the walls' scattering added to the modes' widths. Of the heat in those grains, tunnelling aside, half is carried below 71 cm⁻¹ and nine tenths below 235, and the lowest three branches carry 57%. With tunnelling, the conductivity within such a grain is 1.57 W/(m K) along a, 1.57 along b and 1.20 along c. Tunnelling isn't calculated again for the mean values without four-phonon scattering and with one isotope of each element, but is held at 0.60 W/(m K).", "By the fitted force constants, the lowest optical mode at Γ is 56 cm⁻¹, moving the atoms mostly perpendicular to c, with 100% of its kinetic energy on F (59% on F2 and 41% on F1); and the lowest mode of the waves that double the cell, at Z, is 46 cm⁻¹, moving the atoms mostly perpendicular to c, with 52% of its kinetic energy on Sn and 44% on F (29% on F2 and 15% on F1). A mode can be low because its atoms are heavy, so these shares needn't show which atom is held most loosely.", "At 600 K its phonons are strongly damped. Heat then also shifts their frequencies, which is left out, and can change the value by a third or more.", "A separate calculation of its harmonic spectrum, by frozen waves, found no imaginary mode at its own wavevectors.", "The remaining notes are on the crystal's structure and ground state.", "The crystal lies 10 meV per atom above another structure of this formula, one from the Materials Project in space group P-31m."]}, "run_times": {"this_property": ["Drawing of randomly displaced supercells: 2 s on 4 vCPUs (AMD EPYC).", "r²SCAN single point, 20 runs: from 11 s (54 atoms, 6 k-points) to 25 s (54 atoms, 2×2×2 k-mesh) on 4 vCPUs (AMD EPYC), summing to 5.6 min.", "r²SCAN single point, 50 runs: from 7 s (54 atoms, 12 k-points) to 14 s (90 atoms, 2×2×2 k-mesh) on 16 vCPUs (AMD EPYC), summing to 8.3 min.", "r²SCAN DFPT permittivity and Born charges with their ground state (18 atoms, 75 k-points, further k-points of its own for the field's response): 11 s on 16 vCPUs (AMD EPYC).", "phono3py and FourPhonon, phonon Boltzmann transport with three-phonon scattering and randomly sampled four-phonon processes, after a fit of force constants to given forces (18 atoms, 405 three-phonon q-points): 2.3 min on 16 vCPUs (Intel Xeon).", "Together these used 3.3 vCPU-hours."]}}